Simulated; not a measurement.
{"formula": "K4Nb2S11", "space_group": "Pca2_1", "property": "refractive index and optical absorption", "method": {"name": "r²SCAN+rVV10 by independent particles, moved to HSE06's gap, without excitons, local fields, phonons or spin–orbit coupling", "program": "dft", "known_error": "In our tests on 54 crystals with direct gaps over 1.2 eV, it missed the refractive index measured below the gap by 3% on average, while Abbe numbers were about a quarter too high, and absorption near the edge was often only half the measured."}, "notes": ["The onsets share the error of HSE06's gap. In our tests on 150 semiconductors to which it gave 1 to 4 eV, HSE06 missed the measured gap by 0.3 eV on average, and was up to about 1 eV too narrow in ionic ones.", "Coordinates of k are in the reciprocal axes of the conventional cell.", "The remaining notes are on the crystal's structure and ground state.", "The gap in r²SCAN+rVV10 is typically 20 to 30% too narrow, by our tests."], "values": {"refractive_index_at_long_wavelengths": 2.31, "electronic_permittivity": 5.34, "refractive_index_at_589_nm": 2.53, "refractive_index_at_589_nm_by_polarisation": {"along a": 2.49, "along b": 2.52, "along c": 2.59}, "birefringence_at_long_wavelengths": 0.073, "birefringence_at_589_nm": 0.097, "abbe_number": null, "onset_of_direct_absorption_at_1_per_μm_eV": 2.39, "onset_above_band_gap_eV": 0.11, "onset_of_direct_absorption_at_10_per_μm_eV": 2.84, "direct_absorption_at_589_nm_per_μm": 0, "efficiency_of_an_ideal_solar_cell_0.5_μm_thick_by_direct_absorption_percent": 14.3}, "structure": {"cell": {"a": 13.093, "b": 7.417, "c": 17.83}, "sites": [["K", "4a", 0.038, 0.2102, 0], ["K", "4a", 0.0853, 0.1824, 0.2973], ["K", "4a", 0.2121, 0.8024, 0.1504], ["K", "4a", 0.226, 0.6494, 0.8983], ["Nb", "4a", 0.0635, 0.259, 0.7453], ["Nb", "4a", 0.1211, 0.2046, 0.5562], ["S", "4a", 0.0192, 0.4737, 0.6432], ["S", "4a", 0.0221, 0.0237, 0.6498], ["S", "4a", 0.0478, 0.7609, 1.0016], ["S", "4a", 0.0608, 0.4025, 0.4502], ["S", "4a", 0.0836, 0.7463, 0.309], ["S", "4a", 0.1023, 0.5817, 0.7313], ["S", "4a", 0.1636, 0.0113, 0.8003], ["S", "4a", 0.184, 0.2559, 0.8538], ["S", "4a", 0.1904, 0.9745, 0.493], ["S", "4a", 0.2355, 0.415, 0.0725], ["S", "4a", 0.2473, 0.2347, 0.6604]], "relaxed_in": "r²SCAN+rVV10", "starting_structure": "a measured one from the Crystallography Open Database"}, "ground_state": {"method": "r²SCAN+rVV10", "program": "dft", "energy_above_hull_meV_per_atom": 0, "magnetic_order": "none"}, "notes_on_the_results": {"notes": ["Every transition is moved up by 0.66 eV, which makes the least direct gap 2.29 eV, as in HSE06. That is also its band gap, to within 0.02 eV.", "The transition across r²SCAN+rVV10's least direct gap, at the zone-boundary point k = (0, 0.5, 0), is forbidden or nearly so: its Kane energy 2|p|²/m is under 0.01 eV. The first transition at that point whose mean Kane energy is 1 eV or more lies 1.24 eV higher.", "The polarisations' onsets lie close together: their spread, from where one reaches 1 per μm to where all do, is 0.06 eV.", "Up to 9 eV, the mean ε₂, smoothed by 0.1 eV, has peaks of 5.8 at 5.0 eV, 5.4 at 5.7 eV, 5.5 at 7.1 eV and 5.5 at 8.2 eV.", "The mean index rises by 0.2962 from 656 to 486 nm, for an Abbe number of 5.2, which doesn't count, since the crystal absorbs at or near those wavelengths.", "Sunlight (AM1.5G) offers 9.2 mA/cm² above the band gap of 2.28 eV, of which a film 500 nm thick on a mirror, with no reflection at its front, absorbs 7.8. With only the radiative loss of a perfect absorber with that gap, a film's efficiency would be 14.3%."]}, "run_times": {"this_property": ["HSE06 single point with band energies (68 atoms, 4 k-points, bands at 7 k-points): 10 min on 32 vCPUs (Intel Xeon).", "r²SCAN+rVV10 single point with independent-particle optics (68 atoms, 12 k-points, 351 empty bands, k·p interpolation between the k-points): 17 min on 32 vCPUs (AMD EPYC).", "r²SCAN+rVV10 single point with independent-particle optics (68 atoms, 12 k-points, 1 k-point for the optics, 157 empty bands): 95 s on 16 vCPUs (AMD EPYC).", "Together these used 15 vCPU-hours."]}}